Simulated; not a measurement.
{"formula": "Y4PuSe5", "space_group": "Immm", "property": "magnetic ground state among collinear orders", "method": {"name": "r²SCAN", "program": "dft", "known_error": "On compounds of Ce, Yb and the actinides in our tests, it told rightly whether a magnet has a net moment or is an antiferromagnet in 29 of 41, and gave moments to 30 of 43 that have no magnetic order."}, "notes": ["The moments are spins alone, and a site's is that within a sphere whose radius is about 0.4 of its atom's shortest bond.", "The values with spin–orbit coupling rest on a further run, with no atom moved and the spins started along c. All the others leave it out. A small change in an actinide's spin doesn't show that the coupling matters little.", "A partly filled 5f shell has several states in r²SCAN, and a calculation can end in one that is up to 0.1 eV per atom above the lowest, with another gap and another ranking of the magnetic orders. In our tests, r²SCAN's volumes for metals with moments on plutonium ran from 6% too small to 10% too large.", "The moments on plutonium are the spins alone, without the orbital moment, which opposes the spin and is usually as large or larger. The real moments on plutonium, and their order, may be quite different, and in many such metals they vanish. With five 5f electrons plutonium's real moment is about 1 μB at most, and with six it is zero, so a larger spin here doesn't mean a larger real moment.", "The fillings of the 5f orbitals in these states weren't compared, so some of the difference between them may not be a coupling of the spins.", "DFT can miss strong correlation in the 5f bands of plutonium, so the real states at the Fermi level may be quite different.", "r²SCAN can give a metal moments that are too large, or that the real one lacks, and can choose the wrong order."], "caution": "Some of these results are doubtful; see the notes after them.", "values": {"magnetic_order": "antiferromagnetic", "kind_of_order_is_decided_in_this_method": true, "net_moment_μB_per_formula_unit": 0.0, "site_moments_μB": {"Pu": [5.15, -5.15]}, "with_spin_orbit": {"sizes_of_spin_moments_μB": {"Pu": 4.95}}, "without_it_on_the_same_k_points": {"sizes_of_spin_moments_μB": {"Pu": 5.17}}, "list_of_orders": [{"order": "the ground state's order (spins opposed in none of the Pu–Pu pairs at 4.10 Å, all at 5.79 Å and half at 10.83 Å)", "energy_meV_per_magnetic_atom": -34}, {"order": "spins opposed in none of the Pu–Pu pairs at 4.10 Å, none at 5.79 Å and all at 10.83 Å", "energy_meV_per_magnetic_atom": -2.2}, {"order": "parallel spins", "energy_meV_per_magnetic_atom": 0}, {"order": "spins opposed in all of the Pu–Pu pairs at 4.10 Å, all at 5.79 Å and half at 10.83 Å", "energy_meV_per_magnetic_atom": 0.8}]}, "structure": {"cell": {"a": 4.083, "b": 5.791, "c": 20.514}, "sites": [["Y", "4i", 0, 0, 0.2004], ["Y", "4i", 0, 0, 0.4015], ["Pu", "2a", 0, 0, 0], ["Se", "2d", 0.5, 0, 0.5], ["Se", "4j", 0.5, 0, 0.1029], ["Se", "4j", 0.5, 0, 0.3005]], "relaxed_in": "r²SCAN", "starting_structure": "a calculated one from the Alexandria database"}, "ground_state": {"method": "r²SCAN", "program": "dft", "energy_above_hull_meV_per_atom": 1}, "notes_on_the_results": {"notes": ["By their coarse meshes of k-points, the list's energies can be several meV off.", "Spins are parallel out to 4.08 Å, and opposed in all of the Pu–Pu pairs at 5.79 Å and in all at 7.09 Å. The spins form alternating (011) layers, 5.6 Å apart. The pairs that Se bridges at over 140° are Pu–Se–Pu at 5.79 Å (180°), all opposed.", "This is the lowest state found from five collinear starts. The list's distances and energies, per Pu, are from rougher runs with fewer k-points, on the structure relaxed from parallel spins. With the two compared states relaxed and with the full k-points, this state lies 35 meV per Pu below parallel spins. The list leaves out further states, from +11.9 up."]}}